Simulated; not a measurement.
{"formula": "YPd15In4", "space_group": "P4/mmm", "property": "plasma frequency and Fermi velocity", "method": {"name": "r²SCAN", "program": "The DFT code and BoltzTraP2 26.3.1", "known_error": "In our tests on 28 metals, its plasma frequencies missed the measured ones by 13% in the median and were mostly too high, most of all in the magnets Fe and FeSn, at 1.7 and 2.6 times the measured."}, "notes": ["BoltzTraP2 interpolated the bands from 2880 irreducible k-points. The sums over the Fermi surface are at 300 K, without spin–orbit coupling. The plasma frequency is Drude's, unscreened. All electrons are taken to have one mean free path λ, which isn't calculated. Correlations that make electrons heavier are left out."], "values": {"plasma_frequency_eV": 3.68, "rms_fermi_velocity_1e5_m_per_s": 3.52, "resistivity_times_mean_free_path_1e-16_ohm_m2": 15.1, "lowest_plasma_frequency_eV": 2.54, "highest_plasma_frequency_eV": 4.13, "resistivity_times_mean_free_path_along_best_axis_1e-16_ohm_m2": 12.2, "resistivity_times_mean_free_path_along_worst_axis_1e-16_ohm_m2": 27.9}, "structure": {"cell": {"a": 4.023, "c": 20.061}, "sites": [["Y", "1a", 0, 0, 0], ["Pd", "1c", 0.5, 0.5, 0], ["Pd", "2e", 0, 0.5, 0.5], ["Pd", "2h", 0.5, 0.5, 0.2024], ["Pd", "2h", 0.5, 0.5, 0.4014], ["Pd", "4i", 0, 0.5, 0.1046], ["Pd", "4i", 0, 0.5, 0.3023], ["In", "2g", 0, 0, 0.2044], ["In", "2g", 0, 0, 0.4011]], "relaxed_in": "r²SCAN", "starting_structure": "a calculated one from the Alexandria database"}, "ground_state": {"method": "r²SCAN", "program": "dft", "energy_above_hull_meV_per_atom": 25, "magnetic_order": "none"}, "notes_on_the_results": {"notes": ["The plasma frequency is 4.13 eV in the ab plane and 2.54 along c, with a root mean square of 3.68. On their own k-mesh, these sums have 0.68 states per eV and atom at the Fermi level.", "The resistivity times λ is 12.2 × 10⁻¹⁶ Ω m² in the ab plane and 27.9 along c, with a harmonic mean of 15.1."]}, "run_times": {"this_property": ["r²SCAN single point with band energies, 18 runs (20 atoms, 144 k-points): from 14 s (bands at 40 k-points) to 1.7 min (bands at 320 k-points) on 16 vCPUs, summing to 14 min.", "BoltzTraP2, band interpolation and Boltzmann transport, 6 runs (20 atoms, 15 bands): from 3 s (40 irreducible k-points) to 64 s (2,880 irreducible k-points) on 4 vCPUs (AMD EPYC), summing to 98 s.", "Together these used 4.0 vCPU-hours."]}}